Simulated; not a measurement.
{"step": "a step that breaks In103–Cl263, O110–Al210, Al130–O150 and O182–H264 and forms As92–In103, O110–H264, Al130–O182 and Al248–Cl263, which the search gave in place of Al–O + HCl → Al–Cl + H–O", "site": "one of the stack's own Al–O bonds", "place": "1.3 Å into the amorphous Al₂O₃ from interface 1, the upper cation-terminated (001) face of In₀.₅Ga₀.₅As under Al₂O₃", "stack": "Al₂O₃ on cation-terminated In₀.₅Ga₀.₅As(001)", "model": "The clean cell has 262 atoms and is 11.8 × 11.7 Å in the plane. It repeats 19 Å of In₀.₅Ga₀.₅As and 13 Å of amorphous Al₂O₃, with no vacuum. The cell is a periodic stack of 19 Å of In₀.₅Ga₀.₅As(001), at its own r²SCAN lattice in the plane, and 13 Å of amorphous Al₂O₃, of about 3.2 g/cm³. The alloy is ordered, with In and Ga in alternate planes that are normal to the interface. The channel's two faces have 19 In–O, 14 Ga–O and 2 Ga–H bonds. The film has just enough oxygen to close every shell. The learned potentials NEP89 and PET-MAD melted the film and cooled it over about 140 ps, with restraints that kept the faces' chosen bonds, the layers and a small dipole, and kept it from crystallising. It was chosen from several such quenches for a clean gap and a weak field in the channel, in r²SCAN. r²SCAN made and undid 12 defects in it, to let it settle, and relaxed its atoms and its period. A real interface has many local structures, and this is only one model. The disorder of so small a cell leaves a built-in field of about 0.5 V/nm in the film, in HSE06, which shifts its levels with depth.", "method": "Plane-wave PAW DFT in our DFT code, with waves that fade out about a cutoff of 510 eV and end at 561, the one k-point (¼, ¼, ¼) and 0.01 eV of Gaussian smearing. A model of springs sketched routes for this step, with its possible partners and the sides from which they meet. PET-MAD and another learned potential followed those, and proposed 2 routes. The meta-GGA r²SCAN took a single point at each one's top, and relaxed the ends of each, with all atoms free in a fixed lattice. It ran a climbing-image nudged elastic band of five inner images on 1 of them. The screened hybrid HSE06 then relaxed that route's ends and band again. The values in the double range-separated hybrid HISS are single points on HSE06's structures. The values in r²SCAN+rVV10 and the GGA RPBE are single points on r²SCAN's structures. The periodic images of each stage's fitted dipole are removed by this study's own model of layered dielectrics. Every functional's start, top and end were solved with a search for lower electronic states. This is one step at one site of one model, and another mechanism can be lower. The energies have no vibrations, tunnelling or temperature.", "known_errors": "Against 10 measured activation energies of H₂'s reaction with dangling bonds and of the H's loss, with zero-point terms, HSE06 was 0.35 eV off on average (16% of their size). That missed our marks, but beat predicting no change between like cases. The others' mean misses were: HISS 0.36 eV (17%), r²SCAN 0.39 eV (18%). At the Si and Ge of a channel, its barriers counted from H₂ in the gas were on average 0.33 eV too low (21%), and its energies to free an H atom 0.48 eV too high (18%). Some of the measured barriers count from H₂ dissolved in the oxide, which could move that first error by 0.1 eV (6%) either way. Those are all in Si, SiGe, SiC or SiO₂, and no other material's, passivant's or step's energy was checked. In 162 cases drawn at random, a wider search from another seed found a top over 0.1 eV lower in r²SCAN for 11, by up to 1.05 eV (65% of its barrier). In 124 cases, VASP's r²SCAN barrier on the same structures differed by 0.01 eV on average (0.9%).", "notes": ["The path was begun for the named step, so a more direct one between these ends can be much lower.", "In HSE06 and r²SCAN the step between the relaxed ends differs from its name, as O182–H264 also breaks and Cl263–H264 is parted at both ends.", "In HSE06 and r²SCAN no part of the molecule ends on the bond's own Al210.", "In HSE06 and r²SCAN the program warned that an end may lie above its minimum, which would make the barrier from it too low.", "In HSE06 the path passes a well of at least 0.40 eV, so it is more than one step, and only one of its tops was climbed.", "In r²SCAN the path passes a well of at least 0.46 eV, so it is more than one step, and only one of its tops was climbed.", "In r²SCAN the path dips at least 0.11 eV under its end on that side of the top, so the barrier from that dip is higher.", "In HSE06, HISS, r²SCAN, r²SCAN+rVV10 and RPBE the top has spin or a change of bonds elsewhere in the stack. Its energy then depends on this thin cell, so no barrier or reaction energy uses it."], "conventions": "The reaction energy is the end's less the start's. Each is this route's own local minimum, with the reactants or the products side by side, and their lowest form can lie well under it. Atoms keep their numbers in the clean stack, but for added ones and the site's own H, which follow those, and z runs across the layers. Each near atom is given in one periodic image, so a bond may cross the cell's edge. An IAO charge is an atom's charge in our DFT code's intrinsic atomic orbitals.", "bonds_in_HSE06": {"broken": ["In103–Cl263", "O110–Al210", "Al130–O150", "O182–H264"], "formed": ["As92–In103", "O110–H264", "Al130–O182", "Al248–Cl263"]}, "reaction_energy_eV": {"HSE06": 1.54, "HISS": 1.58, "r²SCAN": 1.61, "r²SCAN+rVV10": 1.62, "RPBE": 1.62}, "eV over the neutral site alone and HCl in the gas": {"start": {"HSE06": -0.41, "HISS": -0.53, "r²SCAN": -0.68, "r²SCAN+rVV10": -1.02, "RPBE": 0.25}, "end": {"HSE06": 1.13, "HISS": 1.05, "r²SCAN": 0.92, "r²SCAN+rVV10": 0.6, "RPBE": 1.86}}, "agreement_of_the_functionals": {"all_give_the_reaction_energy_one_sign": true}, "paths": {"HSE06": {"distance_along_it_angstrom": [0.0, 2.01, 4.12, 6.62, 8.76, 11.21, 14.13], "uncorrected_energy_eV": [0.0, 0.72, 1.65, 2.51, 1.62, 2.03, 1.51], "lengths_angstrom": {"As92–In103": [3.21, 2.67, 2.62, 2.62, 2.67, 2.69, 2.68], "In103–Cl263": [2.51, 3.33, 3.14, 3.01, 3.04, 3.53, 3.19], "O110–Al210": [1.95, 1.97, 1.99, 2.14, 2.92, 3.35, 2.91], "O110–H264": [4.82, 4.94, 3.51, 1.61, 0.96, 0.97, 0.98], "Al130–O150": [2.1, 3.19, 3.42, 3.36, 3.4, 3.35, 3.3], "Al130–O182": [3.19, 2.13, 1.89, 2.0, 1.96, 1.92, 1.94], "O182–H264": [0.98, 1.83, 2.8, 3.71, 4.9, 6.21, 6.61], "Al210–Cl263": [5.93, 5.93, 5.05, 3.63, 3.66, 3.51, 3.13], "Al248–Cl263": [4.67, 4.66, 4.11, 2.96, 2.77, 3.09, 2.27], "Cl263–H264": [2.27, 1.32, 1.29, 1.38, 2.37, 3.04, 3.54]}}, "r²SCAN": {"distance_along_it_angstrom": [0.0, 2.38, 5.79, 7.49, 9.79, 11.94, 14.47], "uncorrected_energy_eV": [0.0, 1.02, 2.53, 1.47, 1.83, 1.93, 1.58], "lengths_angstrom": {"As92–In103": [3.21, 2.64, 2.62, 2.68, 2.66, 2.68, 2.69], "In103–Cl263": [2.52, 3.31, 3.0, 2.9, 3.44, 3.51, 3.19], "O110–Al210": [1.95, 1.97, 2.13, 2.9, 3.09, 3.54, 2.9], "O110–H264": [4.81, 4.22, 1.65, 0.97, 0.97, 0.97, 0.98], "Al130–O150": [2.1, 3.27, 3.34, 3.41, 3.34, 3.34, 3.28], "Al130–O182": [3.18, 2.0, 2.01, 1.97, 1.93, 1.92, 1.95], "O182–H264": [0.98, 2.53, 3.69, 4.88, 5.11, 6.54, 6.6], "Al210–Cl263": [5.95, 5.77, 3.66, 3.85, 3.53, 3.47, 3.14], "Al248–Cl263": [4.68, 4.59, 2.99, 2.88, 3.07, 2.97, 2.28], "Cl263–H264": [2.29, 1.29, 1.38, 2.68, 1.95, 3.57, 3.56]}}}, "hydrogen's_vibrations_in_r²SCAN": {"moving_atoms_with_all_others_held": ["H264"], "harmonic_modes_per_cm": {"start": [548, 1085, 3386], "top": [857, 935, 1678], "end": [629, 1132, 3367]}, "note": "The top's unstable mode needs atoms that are held here, so it isn't among these, and the top's zero-point term keeps a mode too many.", "zero_point_energy_to_add_eV": {"barrier": {"H": -0.096, "D": -0.068}, "reverse_barrier": {"H": -0.103, "D": -0.073}, "reaction_energy": {"H": 0.007, "D": 0.005}}}, "electrons_in_HSE06": {"gap of In₀.₅Ga₀.₅As, eV": 0.52, "start": {"iao_charges": {"Cl263": -0.39, "H264": 0.39, "O110": -0.85, "Al210": 1.28}}, "top": {"iao_charges": {"Cl263": 0.04, "H264": 0.25, "O110": -0.82, "Al210": 1.26}}, "end": {"iao_charges": {"Cl263": -0.26, "H264": 0.39, "O110": -0.74, "Al210": 1.29}}}, "ends_in_HSE06": {"start": [{"atom": "Cl263", "bonds_angstrom": {"In103": 2.509}}, {"atom": "H264", "bonds_angstrom": {"O182": 0.976}}, {"atom": "O110", "bonds_angstrom": {"Al248": 1.743, "Ga98": 1.888, "Al210": 1.95}, "bond_angles_degrees": [98.1, 118.9, 126.2]}, {"atom": "Al210", "bonds_angstrom": {"O113": 1.804, "O217": 1.938, "O110": 1.95, "O134": 1.966, "O167": 1.982, "O176": 2.024}}], "end": [{"atom": "Cl263", "bonds_angstrom": {"Al248": 2.275}}, {"atom": "H264", "bonds_angstrom": {"O110": 0.977}}, {"atom": "O110", "bonds_angstrom": {"H264": 0.977, "Al248": 1.855, "Ga98": 1.874}, "bond_angles_degrees": [92.6, 105.2, 152.4]}, {"atom": "Al210", "bonds_angstrom": {"O113": 1.796, "O217": 1.825, "O176": 1.899, "O134": 1.922, "O167": 1.928}}]}, "near_atoms_in_HSE06_angstrom": {"start": {"H264": [2.56, 0.24, 1.91], "Cl263": [2.97, 2.16, 0.79], "O110": [-1.79, -0.32, -0.1], "Al248": [-1.6, 1.24, 0.64], "O167": [0.19, -1.22, 2.07], "O176": [-1.55, 0.47, 2.27], "O115": [-0.15, 2.24, 0.8], "Al210": [-1.71, -1.4, 1.53], "O108": [1.67, -2.17, -0.02], "Al130": [-0.13, 0.23, 3.33], "In103": [1.09, 2.49, -0.84], "Ga102": [2.85, -1.04, -1.07], "Ga98": [-3.03, -0.78, -1.44], "In101": [0.02, -3.35, -0.76], "O113": [-1.67, -2.97, 0.63], "Al241": [1.91, -2.12, 1.77], "O182": [2.81, -0.58, 2.39], "H114": [3.75, -0.32, -0.05], "O137": [-2.87, 2.37, 0.5], "O229": [0.75, 1.78, 3.42], "O134": [-3.51, -0.82, 2.07], "O217": [-1.75, -2.38, 3.2], "Al138": [-0.07, -2.5, 3.65], "Al252": [-3.07, 0.37, 3.4], "O107": [-4.47, -1.58, -0.47], "As92": [-1.45, 3.68, -2.41], "As89": [-4.32, 1.01, -2.56], "Al145": [-4.9, -0.74, 1.01], "O150": [-1.67, 0.93, 4.58], "Al147": [4.48, -0.39, 3.02], "O111": [-5.38, 0.93, 0.78], "In99": [-5.53, 2.49, -0.71], "O155": [5.0, 1.26, 3.3]}, "top, those over 0.1 Å from the start": {"H264": [0.0, 0.0, 0.0], "Cl263": [1.19, 0.49, 0.48], "O110": [-1.59, -0.22, -0.1], "Al248": [-1.64, 1.27, 0.86], "O167": [0.23, -1.57, 1.98], "O176": [-1.3, 0.36, 2.36], "O115": [-0.43, 2.58, 0.74], "Al210": [-1.64, -1.44, 1.66], "O108": [1.85, -2.29, -0.04], "Al130": [0.72, -0.01, 2.89], "In103": [0.33, 2.81, -1.25], "Ga98": [-2.92, -0.8, -1.38], "Al241": [2.0, -2.28, 1.79], "O182": [2.57, -0.69, 2.58], "H114": [3.83, -0.16, -0.08], "O137": [-3.05, 2.27, 0.63], "O229": [0.85, 1.78, 3.32], "O134": [-3.41, -0.75, 2.09], "O217": [-1.73, -2.47, 3.24], "Al138": [-0.03, -2.6, 3.63], "Al252": [-2.99, 0.37, 3.49], "O107": [-4.38, -1.55, -0.4], "As92": [-1.57, 3.92, -2.66], "As89": [-4.22, 0.97, -2.56], "Al145": [-4.89, -0.79, 1.12], "O150": [-1.89, 1.04, 4.73], "Al147": [4.28, -0.47, 3.02], "O111": [-5.4, 0.85, 0.85], "In99": [-5.02, 2.39, -0.53], "O155": [4.88, 1.18, 3.29]}, "end, those over 0.1 Å from the start": {"H264": [-3.31, 0.93, -0.05], "Cl263": [-0.03, -0.29, -0.49], "O110": [-2.66, 0.22, -0.19], "Al248": [-1.32, 1.16, 0.69], "O167": [0.27, -1.66, 2.05], "O176": [-1.25, 0.23, 2.25], "O115": [0.12, 2.25, 0.82], "Al210": [-1.65, -1.58, 1.86], "O108": [1.9, -2.33, 0.01], "Al130": [0.76, -0.09, 2.94], "In103": [0.47, 2.77, -1.2], "Ga102": [2.79, -0.91, -0.94], "Ga98": [-3.32, -0.77, -1.64], "In101": [0.02, -3.22, -0.66], "O113": [-1.76, -2.92, 0.67], "Al241": [2.03, -2.32, 1.82], "O182": [2.57, -0.66, 2.52], "H114": [3.5, 0.05, 0.05], "O137": [-2.45, 2.5, 0.53], "O229": [0.92, 1.69, 3.36], "O134": [-3.41, -0.88, 2.18], "O217": [-1.68, -2.65, 3.34], "Al138": [0.04, -2.71, 3.7], "Al252": [-2.98, 0.38, 3.44], "O107": [-4.56, -1.62, -0.48], "As92": [-1.56, 3.82, -2.61], "As89": [-4.56, 1.09, -2.67], "Al145": [-4.82, -0.78, 1.06], "O150": [-1.83, 1.03, 4.65], "Al147": [4.31, -0.45, 2.95], "O111": [-5.21, 0.91, 0.73], "In99": [-5.73, 2.57, -0.73], "O155": [4.98, 1.18, 3.22]}}, "other_routes_in_r²SCAN": ["Its end relaxed to quite another structure."], "run_times": ["r²SCAN relaxation in our DFT code (262 atoms): 176 s on 16 vCPUs (AMD EPYC).", "r²SCAN single point with a search for lower states in our DFT code, 4 runs (262 to 264 atoms): 114 to 274 s each on 32 vCPUs (AMD EPYC, Intel Xeon).", "sketches of the reaction's routes from a model of springs: 3 s on 2 vCPUs (Intel Xeon).", "searches for saddles and their ends with a learned potential, and not DFT (264 atoms): 55 s on one shared H100.", "r²SCAN single point in our DFT code, 2 runs (264 atoms): 69 to 159 s each on 16 vCPUs (AMD EPYC, Intel Xeon).", "r²SCAN relaxation of a reaction's end in our DFT code, 6 runs (264 atoms): 148 to 790 s each on 16 vCPUs (AMD EPYC, Intel Xeon, Intel Xeon 6975P-C).", "search of the reaction's routes with the learned potential PET-MAD (264 atoms): 864 s on 16 vCPUs (AMD EPYC).", "r²SCAN elastic band in our DFT code (264 atoms): 1,234 s on 32 vCPUs (AMD EPYC).", "HSE06 relaxation in our DFT code (262 atoms): 330 s on 32 vCPUs (AMD EPYC).", "HSE06 single point with a search for lower states in our DFT code (262 atoms): 55 s on one H200.", "HSE06 relaxation of a reaction's end in our DFT code, 2 runs (264 atoms): 309 to 937 s each on 32 vCPUs (AMD EPYC, Intel Xeon).", "HSE06 elastic band in our DFT code (264 atoms): 270 s on one H100.", "HSE06 single point with a search for lower states in our DFT code, 3 runs (264 atoms): 56 to 59 s each on one H100.", "HISS single point with a search for lower states in our DFT code, 4 runs (262 to 264 atoms): 71 to 75 s each on one H100.", "RPBE single point with a search for lower states in our DFT code, 4 runs (262 to 264 atoms): 81 to 100 s each on 32 vCPUs (AMD EPYC).", "r²SCAN+rVV10 single point with a search for lower states in our DFT code, 4 runs (262 to 264 atoms): 99 to 237 s each on 32 vCPUs (AMD EPYC, Intel Xeon).", "r²SCAN displacements of hydrogen in our DFT code, 3 runs (264 atoms): 294 to 774 s each on 16 vCPUs (AMD EPYC, Intel Xeon)."]}